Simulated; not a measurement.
{"formula": "ZrRh5Ga4", "space_group": "P4/mmm", "property": "Bader charges", "method": {"name": "r²SCAN, with Bader's analysis of the density", "program": "our DFT code", "known_error": "In our tests on over 100 crystals, our DFT code's and VASP's mean charges of an element differed by 0.01 e in the median, and by about 0.3 e at most, in perchlorates, where our DFT code's match a calculation with all the electrons."}, "notes": ["Sites are numbered by element in the order of the structure's list, and are given only where an element's atoms differ by 0.05 e or more.", "A Bader charge is not an oxidation state: in a salt it's usually smaller, and in an alloy it also counts how the atoms share the space.", "Our own script averages the atoms' charges, and gives any maximum of the density on a bond between two like atoms of a non-metal or metalloid to those atoms.", "Electrons between the atoms, as in an electride, count as an atom's unless the density has a maximum there."], "structure": {"cell": {"a": 2.989, "c": 16.006}, "sites": [["Zr", "1a", 0, 0, 0], ["Rh", "1d", 0.5, 0.5, 0.5], ["Rh", "2h", 0.5, 0.5, 0.1227], ["Rh", "2h", 0.5, 0.5, 0.313], ["Ga", "2g", 0, 0, 0.2131], ["Ga", "2g", 0, 0, 0.4049]], "relaxed_in": "r²SCAN", "starting_structure": "a calculated one from the Alexandria database"}, "values": {"mean_charges_e": {"Zr": 1.5, "Rh": -0.82, "Ga": 0.65}, "charges_of_unlike_sites_e": {"Rh1": -0.67, "Rh2": -1.06, "Rh3": -0.67, "Ga1": 0.62, "Ga2": 0.69}, "mean_basin_volumes_Å3": {"Zr": 13.5, "Rh": 17.2, "Ga": 10.9}}, "ground_state": {"method": "r²SCAN", "program": "our DFT code", "energy_above_hull_meV_per_atom": 50, "magnetic_order": "none"}, "run_times": {"this_property": ["Our DFT code, r²SCAN single point with Bader charges (10 atoms, 576 k-points): 26 s on 4 vCPUs (AMD EPYC)."]}}